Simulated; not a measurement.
{"formula": "Ag3SeF8", "space_group": "C222", "property": "surface energy and work function", "of": {"face": "(0 0 1)", "terminations": ["half a plane of Ag, with 2 F at 0.40 Å beneath it as cut", "half a plane of Ag, with AgF2 at 1.65 Å beneath it as cut"]}, "method": {"name": "r²SCAN on a slab", "program": "dft", "known_error": "In our r²SCAN tests on four faces of Fe and Ni, work functions were 0.25 to 1.0 eV too low, and Fe's mean surface energy matched measurement; other magnets' are untested."}, "notes": ["The slab was started in the crystal's magnetic order, and no other was tried at the face.", "The surface stress is rough: in our test on one face of a metal, it went from 0.8 to 1.9 N/m with the mesh and the thickness.", "The cut leaves half of one plane on each side, and a face that ends in a whole plane can have very different values.", "The slab's two sides differ, so its energy and stress are their means, and any pair of numbers is in the order of the terminations.", "The slab is bare and stoichiometric. A learned potential (PET-OMat) chose its cut and starting positions, from which r²SCAN relaxed it, with its middle held. A reconstruction may have been missed, and no other thickness was tried.", "The remaining notes are on the crystal's structure and ground state.", "Without a U, r²SCAN can turn an insulating oxide or halide with moments into a metal.", "r²SCAN can give a metal moments that are too large, or that the real one lacks, and can choose the wrong order."], "caution": "Some of these results are doubtful; see the notes after them.", "structure": {"cell": {"a": 5.577, "b": 10.938, "c": 6.91}, "sites": [["Ag", "2a", 0, 0, 0], ["Ag", "4k", 0.25, 0.25, 0.7607], ["Se", "2d", 0, 0, 0.5], ["F", "4g", 0, 0.1954, 0], ["F", "4h", 0, 0.1817, 0.5], ["F", "8l", 0.2373, 0.0118, 0.7028]], "relaxed_in": "r²SCAN", "starting_structure": "a calculated one from the Alexandria database", "slab": {"atoms": 48, "thickness_A": 13.8, "surface_cell": {"a": 6.14, "b": 9.99, "gamma": 83.8}}}, "values": {"mean_surface_energy_J_per_m2": null, "work_function_eV": [6.88, 6.26], "mean_tensile_surface_stress_averaged_over_directions_N_per_m": 0.3, "outer_atoms_move_out_from_slab_middle_A": [{"Ag": -0.03}, {"Ag": -1.86}]}, "ground_state": {"method": "r²SCAN", "program": "dft", "energy_above_hull_meV_per_atom": 112, "magnetic_order": "antiferromagnetic", "kind_of_order_is_decided_in_this_method": false}, "notes_on_the_results": {"notes": ["Relaxed in a learned potential, the crystal would itself distort in this face's cell. That may have lowered the surface energy by up to 0.05 J/m², so it isn't given as a value. The slab's free planes may have distorted too, so its other values are less sure.", "Relaxing forms new Ag–F bonds of 2.26 Å in place of severed ones.", "It moves Ag atoms by up to 1.9 Å, so the values are of a face that has rearranged, and may no longer end as it was cut.", "The atoms of so soft a crystal can stay where the learned potential left them, with forces under the limit, so the outer atoms' moves are unsure.", "The cut breaks 13.1 Ag–F (2.24 to 2.45 Å) bonds per nm², besides 3.3 Ag–F (2.64 Å) contacts, for the two new faces together.", "Another cut of this face, which the learned potential puts about as low or lower, wasn't calculated to the end or failed a check.", "The remaining notes are on the crystal's structure and ground state.", "The magnetic order is undecided, since the lowest states are too close to rank with confidence.", "The ground state's Fermi level lies about 0.2 eV below a gap of about 2.8 eV, with 2 holes between them for every 24 atoms."]}, "run_times": {"this_property": ["The learned potential PET-OMat, first guess at the structure, which DFT may not use (24 atoms): 15 s on 4 vCPUs (AMD EPYC).", "The learned potential PET-OMat, screening and relaxations of candidate slabs, 4 runs: from 3.5 min (at most 96 atoms, 1 face) to 12 min (at most 96 atoms, 12 faces) on 16 vCPUs, summing to 26 min.", "r²SCAN relaxation in a fixed cell, 7 runs (spin-polarised, cell with vacuum): from 2.4 min (24 atoms, 42 k-points, 7 steps) to 49 min (72 atoms, 18 k-points, 19 steps) on 16 vCPUs (Intel Xeon), summing to 2.8 h.", "r²SCAN single point, 11 runs (spin-polarised): from 1.7 min (48 atoms, 250 k-points) to 15 min (72 atoms, 36 k-points, cell with vacuum) on 16 vCPUs, summing to 58 min.", "Together these used 67 vCPU-hours.", "These runs were for 6 cuts of its faces together."]}}